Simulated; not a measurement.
{"formula": "In3GaP4", "space_group": "P-43m", "property": "point defect", "of": {"defect": "Ga on In's site"}, "method": {"name": "r²SCAN supercell at one k-point, searched from several starting structures in PBEsol, corrected for its size, and set against HSE06's band edges", "program": "VASP 6.6.1, with our DFT code for the band edges and the permittivity, and pydefect 0.10.1 for the correction", "known_error": "This sort of defect wasn't checked systematically, but donors' levels deeper than 0.1 eV were 0.4 eV from measured ones on average, and anion vacancies' 0.6 eV; formation energies were 0.5 eV off for Schottky and Frenkel pairs, nearly all in halides, and a like calculation of neutral oxygen vacancies was 0.8 eV off."}, "notes": ["An electron that might trap itself beside it wasn't sought. Only the nearest neighbours are listed, so longer bonds may be left out.", "The remaining notes are on the crystal's structure and ground state.", "The gap in r²SCAN is typically 20 to 30% too narrow, by our tests."], "caution": "Some of these results are doubtful; see the notes after them.", "structure": {"cell": {"a": 5.792}, "sites": [["In", "3c", 0, 0.5, 0.5], ["Ga", "1a", 0, 0, 0], ["P", "4e", 0.2388, 0.2388, 0.2388]], "relaxed_in": "r²SCAN", "starting_structure": "a calculated one from the Alexandria database"}, "values": {"host_band_gap_eV": 1.57, "stable_charges": [0], "transition_levels": [], "formation_energy_with_fermi_level_at_valence_band_top_eV": {"0": 0.1}, "formation_energy_with_fermi_level_in_mid_gap_eV": 0.1, "growth_for_these_energies": {"favours_the_defect": "most", "chemical_potentials_from_elements_at_0_K_eV": {"Ga": -1.05, "In": -0.76}, "in_equilibrium_with": ["the phases into which the crystal would decompose, in its place", "solid GaP from the Materials Project"]}}, "ground_state": {"method": "r²SCAN", "program": "our DFT code", "energy_above_hull_meV_per_atom": 19, "magnetic_order": "none"}, "notes_on_the_results": {"notes": ["Charges from +2 to −2 were calculated, in a supercell of 48 atoms whose images lie 10.0 Å apart. There, at one mean-value k-point, away from Γ, VASP relaxed 14 defect structures with PBEsol, and then, with r²SCAN, the best at each charge that the defect held. A relaxation stops, often at its first step in the second functional, once it is predicted to gain under 4 meV more in the first or 8 meV in the second, and that gain is counted. One that runs out of steps may have up to 50 meV left. The size correction (after Kumagai and Oba) uses a static permittivity of 12.5.", "Aligned by the mean electrostatic potential, HSE06's valence-band top lies 0.24 eV below r²SCAN's, and its conduction-band bottom 0.11 eV above r²SCAN's, whose gap is 1.22 eV with the supercell's settings. Unless it is said below, a deep level stays put while those edges move, so its depth changes by that edge's shift.", "The defect is neutral at every Fermi level, with no level in the gap.", "At a charge of 0, it has 4 P at 2.39 Å, where In had 4 P at 2.55 Å.", "These energies put the crystal 19 meV per atom above its competing phases of other formulas, which is within the functional's error, so it is taken as level with them, which narrows the chemical potentials' range or fixes them.", "With the Fermi level at the valence-band top, the formation energy is 1.55 eV at a charge of +2. By these runs that charge is never stable, and in a larger cell the defect may not keep it."]}, "run_times": {"this_property": ["Our DFT code, r²SCAN single point (8 atoms, 54 k-points): 4 s on 4 vCPUs (Intel Xeon 6975P-C).", "Our DFT code, HSE06 single point with band energies (8 atoms, 5×5×5 k-mesh, bands at 2 k-points): 37 s on 16 vCPUs (AMD EPYC).", "Our DFT code, r²SCAN single point with band energies (8 atoms, 5×5×5 k-mesh, bands at 4 k-points): 7 s on 4 vCPUs (AMD EPYC).", "Our DFT code, r²SCAN DFPT Γ-point phonons, permittivity and Born charges with their ground state (8 atoms, 108 k-points, 500-point k-mesh for the density and further k-points of its own for the field's response): 28 s on 16 vCPUs (AMD EPYC).", "pydefect, finite-size charge corrections, 13 runs: 2 s each on 4 vCPUs (AMD EPYC), summing to 26 s.", "Its runs, timed or not, include those on the perfect crystal, and any on an element, but not those behind its hull of competing phases."]}}